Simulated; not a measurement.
{"formula": "La2Rh4AsP3", "space_group": "P-4m2", "property": "magnetic moments under pressure", "method": {"name": "r²SCAN, from cells of slightly less and more volume with the shape and atoms relaxed, at 0 K", "program": "dft", "known_error": "In our tests of r²SCAN on three strongly magnetic metals, the net moment's fall with pressure was within 12% of the measured one in two of them, but three times too small in YFe₂, and in 29 crystals whose d ln m/d ln V was 1 or more, another meta-GGA found no magnetic order in half, and typically differed by a factor of two in the rest."}, "caution": "The crystal's structure or ground state is in some doubt; see the notes after the results.", "values": {"log_moment_slope_with_log_volume": 5.58, "hydrostatic_bulk_modulus_GPa": 153}, "structure": {"cell": {"a": 4.245, "c": 9.644}, "sites": [["La", "2g", 0, 0.5, 0.2548], ["Rh", "1a", 0, 0, 0], ["Rh", "1b", 0.5, 0.5, 0], ["Rh", "2g", 0, 0.5, 0.6184], ["As", "1c", 0.5, 0.5, 0.5], ["P", "1d", 0, 0, 0.5], ["P", "2g", 0, 0.5, 0.8675]], "relaxed_in": "r²SCAN", "starting_structure": "a calculated one from the Alexandria database"}, "ground_state": {"method": "r²SCAN", "program": "dft", "energy_above_hull_meV_per_atom": 71, "magnetic_order": "antiferromagnetic", "kind_of_order_is_decided_in_this_method": false}, "notes_on_the_results": {"notes": ["With 2% less and more volume (steps of 0.02 in ln V), and the shape and atoms relaxed, in the same magnetic order, the pressure changes by +3.19 and −2.92 GPa, which is a bulk modulus of 153 GPa. Each 1% of volume changes a by 0.39% and c by 0.23%.", "The integral of the spin density's size, which is 0.08 μB per atom, changes by −12.56% when squeezed and by +9.75% when stretched, so d ln m/d ln V is 5.58.", "The remaining notes are on the crystal's structure and ground state.", "The magnetic order is undecided, since the lowest states are too close to rank with confidence. DFT often gives a metal weak moments that the real one lacks, so this one's may not be real.", "The ground state leaves out spin–orbit coupling, which is strong on Rh, and can change or remove the moments, and with them the order and any gap."]}, "run_times": {"this_property": ["r²SCAN relaxation in a fixed cell, 7 runs (20 atoms, 256 k-points, spin-polarised): from 54 s to 2.3 min (both of those: 3 steps) on 16 vCPUs, summing to 10 min."]}}